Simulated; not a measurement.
{"formula": "HfCo4Sn6", "space_group": "I-42m", "property": "Mössbauer parameters", "of": {"nucleus": "119Sn"}, "method": {"name": "r²SCAN", "program": "dft", "known_error": "In our tests its isomer shifts missed 27 measured ones by 0.12 mm/s on average, and its splittings were typically a quarter off, and too large for tin(II)."}, "notes": ["The parameters are for atoms at rest. Velocities are for the γ ray of 23.87 keV. The splitting has the sign of eQVzz, for the excited level's tabulated quadrupole moment Q of −132 mb (Stone, IAEA, INDC(NDS)-0833, 2021). A site's number counts its element's sites in the structure's order.", "The hyperfine field rests on the calculated magnetic order, leaves out its orbital and dipolar parts, and isn't given as a value. At Sb in Pd₂MnSb it was 15% too large (Phys. Rev. C 13, OSTI 7362589).", "The isomer shift is against CaSnO₃ or SnO₂, from the density at the nucleus by a straight line that is fitted to the measured shifts of 27 sites. How well it ranks similar crystals hasn't been tested.", "Spin–orbit coupling is left out, which can move the gradients at and beside Hf and Sn. In our tests it moved some heavy elements' by next to nothing, and Bi's in Bi₂Se₃ by over half.", "The gradients are those of the magnetic state, whose order, uneven filling of the orbitals or slight distortion can give a site a gradient or an asymmetry that the structure's symmetry forbids.", "The remaining notes are on the crystal's structure and ground state.", "r²SCAN puts the magnetic metals Cr, Fe and Co too low in energy beside many of their compounds, so one that has been made can seem unstable, most of all where that element is among its competing phases. r²SCAN puts grey tin, the reference for Sn, about 0.1 eV per atom too far below white tin, the metal (against the real difference in Mehl et al., arXiv:2010.07168). So a metal's formation energy can be about 0.1 eV too high for each Sn atom, as our fit to measured intermetallics also finds, with a wide scatter. That changes its energy above the hull only where elemental Sn is a competing phase."], "caution": "The crystal's structure or ground state is in some doubt; see the notes after the results.", "structure": {"cell": {"a": 6.57, "c": 9.32}, "sites": [["Hf", "2a", 0, 0, 0], ["Co", "8i", 0.1847, 0.1847, 0.4316], ["Sn", "4c", 0, 0.5, 0], ["Sn", "8i", 0.1623, 0.1623, 0.7124]], "relaxed_in": "r²SCAN", "starting_structure": "a calculated one from the Alexandria database"}, "values": {"sites": {"Sn1": {"isomer_shift_mm_per_s": 1.77, "quadrupole_splitting_mm_per_s": -2.55, "Vzz_1e21_V_per_m2": 29.8, "asymmetry": 0.45, "Vzz_axis": "along c", "contact_hyperfine_field_T": null}, "Sn2": {"isomer_shift_mm_per_s": 1.84, "quadrupole_splitting_mm_per_s": 1.83, "Vzz_1e21_V_per_m2": -21.9, "asymmetry": 0.26, "Vzz_axis": "at 14° to its shortest bond (to Co)", "contact_hyperfine_field_T": null}}, "mean_isomer_shift_mm_per_s": 1.82}, "ground_state": {"method": "r²SCAN", "program": "dft", "energy_above_hull_meV_per_atom": 165, "magnetic_order": "ferromagnetic", "kind_of_order_is_decided_in_this_method": false}, "notes_on_the_results": {"notes": ["At Sn1 the calculation gives a contact hyperfine field of −5.4 T, counted as positive along the crystal's net spin moment.", "At Sn2 the calculation gives a contact hyperfine field of −1.5 T, counted as positive along the crystal's net spin moment.", "By Löwdin's projections, Sn1's valence shell holds 1.39 s and 2.78 p electrons, of which the p orbital along the axis of Vzz holds 0.73 electrons, and the two across it 1.03 each on average; Sn2's valence shell holds 1.43 s and 2.75 p electrons, of which the p orbital along the axis of Vzz holds 1.07 electrons, and the two across it 0.84 each on average. These counts move charge from anions to cations, so they compare only between sites with like neighbours, and to about 0.03 electron. In our tests such counts followed large changes of a gradient, but not always those of about 10%. In a few test crystals an s electron was worth about +3.6 mm/s of shift, and a p electron −0.4.", "The remaining notes are on the crystal's structure and ground state.", "The magnetic order is undecided, since the lowest states are too close to rank with confidence. DFT often gives a metal weak moments that the real one lacks, so this one's may not be real."]}, "run_times": {"this_property": ["r²SCAN single point with electric field gradients, 2 runs (11 atoms, spin-polarised): 36 s (432 k-points) and 86 s (10×10×10 k-mesh) on 16 vCPUs (AMD EPYC).", "r²SCAN single point (11 atoms, 432 k-points, spin-polarised): 2.1 min on 16 vCPUs (Intel Xeon).", "Together these used 66 vCPU-minutes."]}}